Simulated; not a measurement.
{"formula": "TiGeO4", "space_group": "P2_1/c", "property": "point defect", "of": {"defect": "Nb on Ti's site"}, "method": {"name": "HSE06 supercell at one k-point, with the atoms held where r²SCAN left them after a search in PBEsol, and corrected for its size", "program": "VASP 6.6.1, with our DFT code for the band gap and the permittivities, and pydefect 0.10.1 for the correction"}, "notes": ["Charges from +1 to −1 were calculated, in a supercell of 96 atoms whose images lie 10.7 Å apart. There, at one mean-value k-point, away from Γ, VASP relaxed twelve defect structures with PBEsol, and then, with r²SCAN, the best at each charge that the defect held. A relaxation stops, often at its first step in the second functional, once it is predicted to gain under 4 meV more in the first or 8 meV in the second, and that gain is counted. One that runs out of steps may have up to 50 meV left. The size correction (after Kumagai and Oba) uses a static permittivity of 33 to 188 by axis.", "Only the nearest neighbours are listed, so longer bonds may be left out.", "In such a compound of Ti, HSE06's gap may be too wide as well as too narrow, and the levels' depths err with it.", "The remaining notes are on the crystal's structure and ground state.", "The gap in r²SCAN is typically 20 to 30% too narrow, by our tests."], "caution": "Some of these results are doubtful; see the notes after them.", "structure": {"cell": {"a": 5.373, "b": 4.492, "c": 5.347, "beta": 113.47}, "sites": [["Ti", "2a", 0, 0, 0], ["Ge", "2d", 0.5, 0, 0.5], ["O", "4e", 0.1603, 0.1864, 0.3554], ["O", "4e", 0.3534, 0.7023, 0.6571]], "relaxed_in": "r²SCAN", "starting_structure": "a calculated one from the Alexandria database"}, "values": {"host_band_gap_eV": 3.22, "stable_charges": [1, 0], "further_charges_may_be_stable": true, "transition_levels": [{"charges": "+1/0", "above_valence_band_eV": 2.72, "below_conduction_band_eV": 0.5}]}, "ground_state": {"method": "r²SCAN", "program": "our DFT code", "energy_above_hull_meV_per_atom": 46, "magnetic_order": "none"}, "notes_on_the_results": {"notes": ["VASP then ran HSE06 on three of the defect's structures and on the perfect cell, with the atoms held. Those are the states that were stable in r²SCAN or might become so, with any other spin that lay lowest in PBEsol but that neither of the two could hold, and the hybrid hasn't tested any other charge. The valence-band top is the perfect cell's highest level, moved by r²SCAN's step from its k-point to the true top, and the gap of 3.2 eV is HSE06's by our DFT code.", "As the Fermi level rises through the gap, the defect's charge goes from +1 to 0. (+1/0) lies 2.72 eV above the valence-band top and 0.50 eV below the conduction-band bottom. No negative state was found to be stable in the gap (but no starting structure put a second electron into the first one's distortion).", "Counting from the valence-band top, the study from r²SCAN's energies, in the same gap, has (+1/0) at 2.76 eV. That study's energy at a charge of 0 isn't plain r²SCAN's, whose self-interaction tends to spread a carrier. The trapped electron's energy is taken from its orbital, as calculated in the same structure without that carrier.", "At a charge of +1, it has 6 O at 1.92 to 2.09 Å, where Ti had 6 O at 1.94 to 1.97 Å. At a charge of 0, with one unpaired electron and 80% of the atoms' spin on one Nb, it has 6 O at 2.00 to 2.05 Å, where Ti had 6 O at 1.94 to 1.97 Å.", "With self-interaction taken out, the study in r²SCAN traps an electron 0.47 eV from the conduction-band bottom, at a charge of 0. Methods can differ by half an eV or more on such a carrier, even on one structure.", "Where Nb has a partly filled d or f shell, its levels are less sure, since its structures and spins come from semilocal functionals, and a hybrid too can misplace such a shell. At a charge of −1 the extra electrons spread widely from each of the search's usual starting structures that settled in PBEsol, whose conduction band lies too low. So four distorted starting structures were relaxed again at a k-point where that band lies 0.07 eV higher. None gave a settled structure with those electrons localised in the gap. A DX centre isn't ruled out."], "on_the_method": {"known_error": "Twenty donors' levels were 0.13 eV from measured ones on average, but the eight deeper than 0.1 eV were 0.3 off and the worst 1.2."}}, "run_times": {"this_property": ["Our DFT code, r²SCAN single point (12 atoms, 72 k-points): 7 s on 4 vCPUs (Intel Xeon).", "Our DFT code, HSE06 single point with band energies (12 atoms, 90 k-points, bands at 1 k-point): 43 s on 16 vCPUs (Intel Xeon).", "Our DFT code, r²SCAN single point with band energies (12 atoms, 160 k-points, bands at 4 k-points): 13 s on 4 vCPUs (Intel Xeon).", "Our DFT code, r²SCAN DFPT Γ-point phonons, permittivity and Born charges with their ground state (12 atoms, 120 k-points, further k-points of its own for the field's response): 38 s on 16 vCPUs (AMD EPYC).", "Our DFT code, r²SCAN DFPT Γ-point phonons with their ground state (12 atoms, 480 k-points): 62 s on 16 vCPUs (AMD EPYC).", "pydefect, finite-size charge corrections, 22 runs: 2 to 5 s each on 4 vCPUs (AMD EPYC), summing to 62 s.", "Its runs, timed or not, include those on the perfect crystal, and the semilocal search for the defect's structures."]}}